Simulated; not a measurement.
{"material": "amorphous TiO₂", "defect": "Re in place of Ti", "method": "These results are calculated by density functional theory, in the hybrid HSE06 unless a key names another functional. The film is modelled by 6 periodic cells, with no surface, which were chosen from 8 for a low energy and a wide gap. First the learned potential PET-MAD-S 1.6 quenched them from the melt at about 50 K/ps, with springs to keep hot anions from pairing. r²SCAN then aged each by keeping whichever of over 100 local disturbances lowered it, and r²SCAN+rVV10 relaxed it to zero stress. Plain r²SCAN then relaxed its atoms once more. Each site is a random Ti atom of a cell. The film only relaxes about the defect, and isn't melted or annealed with it, so an impurity that was there during growth may be bonded otherwise. Our plane-wave PAW DFT code relaxed each charge at fixed volume and spin, first in r²SCAN (500 eV) from distorted starts and from the neighbouring charges' structures, and then in HSE06 (450 eV) from the best of those, at Γ. Spin–orbit coupling and zero-point motion are left out. Charged cells have Kumagai and Oba's correction, and vertical levels that of Gake et al., both in our own code, with the film's dielectric constants from perturbation theory in r²SCAN, at Γ in one to three of its cells.", "known_error": "In our tests, mostly on vacancies, H and main-group guests in oxides and nitrides, a site's thermodynamic level in HSE06 moved by 0.05 eV in VASP at the same structures (root mean square), by 0.2 in a cell four times as large, and by 0.2 with 60% more starts, which moved a mean of six sites by 0.1. Most hardly moved, and a few by 1 eV or more. Those starts moved HSE06's vertical levels by 0.4 eV, and formation energies in both HSE06 and r²SCAN by 0.2, apart from two sites in Si₃N₄. Where we compared them, HSE06's gaps of such cells lay from about 1.5 eV under measured ones (SiO₂ and AlN) to about 1 over (Nb₂O₅), so whether a level near an edge is in a real film's gap isn't settled.", "check_against_measurements": "In HSE06, eleven vertical levels in amorphous oxides were 0.9 eV from measured absorption, photoemission and detrapping energies (root mean square), which misses our bar of 0.6, though an absorption also has the attraction that these leave out. The error in a change was 1.2 eV, against 2.1 for predicting none. HSE06's thermodynamic levels in two silicate glasses failed against redox potentials in melts: under 80% of pairs were in order, and changes were worse than predicting none. A melt compensates each charge and these cells don't, and the errors follow the defect's charge, by about 1 eV for each unit.", "definitions": "A level is the Fermi level at which two relaxed charges are equal in energy, whatever barrier lies between them. A vertical level keeps the atoms of its first charge, and has no attraction between electron and hole. Each method's edges are its own highest filled and lowest empty levels of the same cell with nothing added. They can be tail states, and they and the film's own traps can lie on the miscoordinated atoms that a fast quench leaves. U is the level at which a charge gains an electron less that at which it loses one. It is given only at sites where every carrier is on or beside the defect, and the spin on the Re changes in both steps with no bond between anions made or broken, so its mean needn't be the difference of the mean levels. A carrier counts as spread if under about half of it lies in a sphere of 15 atoms' volume. So small a cell can't hold a shallow, hydrogen-like state. A state with no unpaired electron is spin-restricted. Each method has its own state of each charge, which is the lowest that it found, except that one with a spread carrier has to be 0.7 eV lower to count, and one with a carrier trapped elsewhere 0.5 eV. Charges that weren't tried can be lower, as the film itself can trap further carriers. A bond is any contact within 0.45 Å of the covalent radii's sum that no third atom bridges at over 80°. Formation energies have the Fermi level at the method's own valence edge, and exchange atoms with hcp Re and ω-Ti. They leave out what the glass itself gained, where undoing the defect shows a gain. If the Re held all the change, its formal valence would be the charge plus 4. An atom's spin or share is that in its Voronoi cell.", "charges_tried": ["+3", "+2", "+1", "0", "−1"], "site": "1 of 6", "place_angstrom": [1.64, 8.59, 1.57], "bonds_of_the_Ti_that_was_there_in_r2scan": "O at 1.77, O at 1.88, O at 1.92, O at 1.95, O at 1.96 Å", "the_host_cells_atoms_by_number_of_bonds_in_r2scan": {"O": {"2": 14, "3": 55, "4": 3}, "Ti": {"4": 1, "5": 11, "6": 22, "7": 2}}, "structure_before_relaxing_made_from_the_r2scan_host": {"lattice_angstrom": [[10.664, 0.099, 0.021], [0.099, 10.546, 0.112], [0.021, 0.118, 11.075]], "positions_angstrom": {"O1": [8.8, 3.4, 10.56], "O2": [9.72, 7.33, 10.16], "O3": [4.75, 6.49, 8.78], "O4": [3.1, 1.81, 10.62], "O5": [5.94, 9.86, 2.09], "O6": [5.13, 2.06, 8.07], "O7": [6.82, 10.5, 8.27], "O8": [3.29, 4.92, 2.75], "O9": [7.16, 10.32, 5.16], "O10": [10.29, 5.09, 1.02], "O11": [1.79, 2.48, 8.04], "O12": [2.86, 7.14, 7.31], "O13": [4.77, 0.85, 5.67], "O14": [10.26, 10.37, 5.11], "O15": [7.7, 7.9, 4.35], "O16": [4.46, 7.49, 2.28], "O17": [3.17, 9.18, 0.49], "O18": [6.52, 1.99, 11.0], "O19": [8.03, 10.03, 11.21], "O20": [10.56, 7.24, 7.83], "O21": [1.97, 7.42, 9.89], "O22": [2.68, 9.36, 2.98], "O23": [3.44, 0.05, 8.22], "O24": [3.84, 6.53, 4.94], "O25": [1.55, 10.35, 9.68], "O26": [4.18, 1.03, 3.21], "O27": [5.15, 9.0, 4.48], "O28": [8.65, 10.0, 3.05], "O29": [1.54, 6.83, 1.8], "O30": [9.84, 3.79, 7.91], "O31": [1.67, 1.27, 3.7], "O32": [7.6, 3.96, 4.65], "O33": [9.68, 2.14, 3.57], "O34": [9.09, 7.87, 1.73], "O35": [2.23, 4.7, 11.14], "O36": [9.08, 6.11, 3.54], "O37": [8.79, 5.57, 6.03], "O38": [9.51, 9.46, 8.94], "O39": [1.17, 9.17, 7.6], "O40": [0.3, 9.16, 2.86], "O41": [4.83, 3.27, 4.34], "O42": [8.1, 3.45, 1.87], "O43": [4.47, 4.78, 6.66], "O44": [0.3, 9.07, 0.34], "O45": [8.47, 1.62, 6.17], "O46": [6.2, 7.94, 11.08], "O47": [2.41, 3.32, 5.16], "O48": [3.74, 4.14, 9.2], "O49": [6.92, 1.63, 3.42], "O50": [5.19, 10.28, 10.47], "O51": [0.47, 2.68, 10.43], "O52": [5.61, 3.86, 1.54], "O53": [7.49, 5.64, 0.33], "O54": [6.21, 4.44, 9.73], "O55": [10.56, 7.53, 4.98], "O56": [2.18, 8.62, 5.2], "O57": [6.32, 6.72, 5.97], "O58": [9.71, 1.13, 1.04], "O59": [5.24, 8.75, 7.02], "O60": [1.5, 4.92, 8.7], "O61": [6.12, 5.5, 3.34], "O62": [4.41, 6.05, 11.19], "O63": [0.78, 4.79, 3.56], "O64": [0.85, 3.05, 1.94], "O65": [8.29, 8.88, 6.92], "O66": [8.31, 1.38, 9.09], "O67": [10.45, 3.67, 5.52], "O68": [1.2, 5.61, 6.14], "O69": [10.38, 1.09, 7.86], "O70": [7.39, 6.85, 8.74], "O71": [2.15, 0.57, 5.9], "O72": [7.06, 3.81, 7.34], "Ti73": [9.82, 2.92, 1.1], "Ti74": [3.1, 5.91, 9.79], "Ti75": [6.64, 3.42, 3.13], "Ti76": [5.33, 3.8, 8.12], "Ti77": [3.32, 10.65, 10.24], "Ti78": [4.73, 5.55, 1.94], "Ti79": [8.93, 7.76, 8.34], "Ti80": [7.44, 5.97, 4.61], "Ti81": [0.98, 4.05, 7.27], "Ti82": [3.41, 1.68, 4.71], "Ti83": [3.72, 8.1, 3.95], "Ti84": [9.38, 8.11, 3.58], "Ti85": [5.81, 10.7, 3.7], "Ti86": [0.62, 2.85, 3.87], "Ti87": [0.65, 8.61, 9.5], "Ti88": [4.6, 6.89, 6.95], "Ti89": [1.29, 10.05, 4.34], "Ti90": [9.83, 2.5, 9.2], "Ti91": [6.24, 6.41, 10.04], "Ti92": [1.54, 0.41, 7.6], "Ti93": [1.39, 4.95, 1.73], "Ti94": [1.28, 7.54, 6.52], "Ti95": [9.12, 6.42, 0.58], "Ti96": [3.77, 4.58, 4.9], "Ti97": [5.05, 0.29, 7.38], "Ti98": [10.35, 5.62, 4.93], "Ti99": [9.4, 9.91, 1.3], "Ti100": [5.06, 8.83, 0.93], "Ti101": [8.68, 0.77, 4.37], "Ti102": [2.23, 3.2, 9.84], "Ti103": [8.46, 3.6, 6.33], "Ti104": [6.75, 8.65, 5.86], "Ti105": [7.0, 3.58, 0.18], "Ti106": [6.84, 0.49, 10.09], "Ti107": [8.76, 10.77, 7.73], "Re108": [1.64, 8.59, 1.57]}}, "gap_in_hse06_ev": 4.27, "gap_in_r2scan_ev": 3.01, "levels": [{"charges": "+3/+2", "above_valence_edge_in_hse06_ev": 1.84, "below_conduction_edge_in_hse06_ev": 2.43, "above_valence_edge_in_r2scan_ev": 1.28}, {"charges": "+2/+1", "above_valence_edge_in_hse06_ev": 3.02, "below_conduction_edge_in_hse06_ev": 1.25, "above_valence_edge_in_r2scan_ev": 2.34}, {"charges": "+1/0", "above_valence_edge_in_hse06_ev": 3.35, "below_conduction_edge_in_hse06_ev": 0.92, "above_valence_edge_in_r2scan_ev": 2.85}, {"charges": "0/−1", "above_valence_edge_in_hse06_ev": 3.56, "below_conduction_edge_in_hse06_ev": 0.71, "above_valence_edge_in_r2scan_ev": 3.08, "notes_on_hse06": ["Here a carrier lies mainly on the film's atoms beyond the defect's first neighbours at charge −1, in a trap that the film has anyway or that the defect made."]}], "vertical_levels": [{"from_charge": "+3", "to_charge": "+2", "above_valence_edge_in_hse06_ev": 2.79, "below_conduction_edge_in_hse06_ev": 1.48}, {"from_charge": "+2", "to_charge": "+3", "above_valence_edge_in_hse06_ev": 0.86, "below_conduction_edge_in_hse06_ev": 3.41}, {"from_charge": "+2", "to_charge": "+1", "above_valence_edge_in_hse06_ev": 3.78, "below_conduction_edge_in_hse06_ev": 0.49}, {"from_charge": "+1", "to_charge": "+2", "above_valence_edge_in_hse06_ev": 2.15, "below_conduction_edge_in_hse06_ev": 2.12}, {"from_charge": "0", "to_charge": "+1", "above_valence_edge_in_hse06_ev": 2.08, "below_conduction_edge_in_hse06_ev": 2.19}], "u_by_charge_in_hse06_ev": {"+2": 1.18, "+1": 0.33}, "states_in_hse06": [{"charge": "+3", "unpaired_electrons": 0, "lowest_of_the_charges_tried_at_fermi_levels": "below 1.84 eV", "formation_energy_in_r2scan_ev": 0.43, "correction_included_in_hse06_ev": 0.68, "bonds_of_the_added_Re": "O at 1.70, O at 1.77, O at 1.81, O at 1.83, O at 1.87 Å", "unpaired_electrons_tried_in_either_method": [0], "starts": {"HSE06": 1, "r²SCAN": 7}, "largest_force_ev_per_angstrom": 0.033, "relaxed_positions_of_atoms_that_moved_over_0.15_angstrom": {"O8": [3.2, 4.91, 2.61], "O25": [1.58, 10.21, 9.63], "O29": [1.62, 7.02, 1.81], "O40": [0.38, 9.32, 2.82], "O44": [0.43, 9.11, 0.43], "O46": [6.27, 7.92, 11.23], "O47": [2.41, 3.37, 5.46], "O60": [1.54, 4.8, 8.55], "Ti81": [1.04, 3.95, 7.12], "Ti87": [0.73, 8.46, 9.32], "Ti89": [1.25, 10.19, 4.53], "Ti93": [1.41, 4.68, 1.7], "Ti96": [3.76, 4.59, 5.1]}}, {"charge": "+2", "unpaired_electrons": 1, "carriers": "on or beside the defect", "lowest_of_the_charges_tried_at_fermi_levels": "above 1.84 eV and below 3.02 eV", "formation_energy_in_r2scan_ev": 1.71, "correction_included_in_hse06_ev": 0.37, "bonds_of_the_added_Re": "O at 1.70, O at 1.85, O at 1.88, O at 1.88, O at 1.91 Å", "atoms_with_most_spin": [{"atom": "Re108", "spin": 0.7}], "unpaired_electrons_tried_in_either_method": [1], "starts": {"HSE06": 1, "r²SCAN": 7}, "largest_force_ev_per_angstrom": 0.017, "relaxed_positions_of_atoms_that_moved_over_0.15_angstrom": {"O8": [3.2, 4.9, 2.61], "O40": [0.36, 9.29, 2.8], "O47": [2.42, 3.38, 5.47], "O60": [1.55, 4.82, 8.55], "Ti81": [1.04, 3.96, 7.13], "Ti89": [1.29, 10.16, 4.47], "Ti93": [1.4, 4.69, 1.7], "Ti96": [3.76, 4.61, 5.09]}}, {"charge": "+1", "unpaired_electrons": 0, "carriers": "on or beside the defect", "lowest_of_the_charges_tried_at_fermi_levels": "above 3.02 eV and below 3.35 eV", "formation_energy_in_r2scan_ev": 4.05, "correction_included_in_hse06_ev": 0.15, "bonds_of_the_added_Re": "O at 1.69, O at 1.92, O at 1.93, O at 1.93, O at 1.97 Å", "other_minima": [{"uncorrected_energy_over_this_in_hse06_ev": 0.0, "unpaired_electrons": 2}], "unpaired_electrons_tried_in_either_method": [0, 2], "starts": {"HSE06": 2, "r²SCAN": 10}, "largest_force_ev_per_angstrom": 0.024, "relaxed_positions_of_atoms_that_moved_over_0.15_angstrom": {"O8": [3.2, 4.89, 2.58], "O47": [2.43, 3.37, 5.49], "O60": [1.57, 4.84, 8.54], "Ti81": [1.06, 3.97, 7.12], "Ti93": [1.41, 4.69, 1.68], "Ti96": [3.76, 4.62, 5.09]}}, {"charge": "0", "unpaired_electrons": 3, "carriers": "on or beside the defect", "lowest_of_the_charges_tried_at_fermi_levels": "above 3.35 eV and below 3.56 eV", "formation_energy_in_r2scan_ev": 6.9, "bonds_of_the_added_Re": "O at 1.88, O at 1.90, O at 1.96, O at 1.98, O at 1.99 Å", "atoms_with_most_spin": [{"atom": "Re108", "spin": 1.99}, {"atom": "Ti93", "spin": 0.15, "from_the_added_atom_angstrom": 3.7, "bonds": "O at 1.81, O at 1.90, O at 1.93, O at 1.93, O at 2.06, O at 2.23 Å"}, {"atom": "O44", "spin": 0.14, "from_the_added_atom_angstrom": 2.0, "bonds": "Ti at 1.97, Re at 1.98, Ti at 2.02 Å"}, {"atom": "O29", "spin": 0.13, "from_the_added_atom_angstrom": 1.9, "bonds": "Ti at 1.81, Re at 1.88 Å"}], "other_minima": [{"uncorrected_energy_over_this_in_hse06_ev": 0.22, "unpaired_electrons": 3, "carriers": "some trapped elsewhere in the film"}, {"uncorrected_energy_over_this_in_hse06_ev": 0.36, "unpaired_electrons": 1}], "unpaired_electrons_tried_in_either_method": [1, 3], "starts": {"HSE06": 3, "r²SCAN": 11}, "largest_force_ev_per_angstrom": 0.022, "relaxed_positions_of_atoms_that_moved_over_0.15_angstrom": {"O22": [2.75, 9.5, 3.01], "O29": [1.42, 6.83, 1.65], "O40": [0.33, 9.08, 2.99], "O47": [2.43, 3.37, 5.4], "O60": [1.51, 4.81, 8.6], "Ti81": [1.05, 3.95, 7.17]}}, {"charge": "−1", "unpaired_electrons": 4, "carriers": "some trapped elsewhere in the film", "lowest_of_the_charges_tried_at_fermi_levels": "above 3.56 eV", "formation_energy_in_r2scan_ev": 9.98, "correction_included_in_hse06_ev": -0.07, "bonds_of_the_added_Re": "O at 1.88, O at 1.90, O at 1.96, O at 1.98, O at 1.98 Å", "atoms_with_most_spin": [{"atom": "Re108", "spin": 1.99}, {"atom": "Ti107", "spin": 0.88, "from_the_added_atom_angstrom": 6.5, "bonds": "O at 1.97, O at 2.05, O at 2.08, O at 2.10, O at 2.15, O at 2.15 Å"}, {"atom": "Ti93", "spin": 0.14, "from_the_added_atom_angstrom": 3.7, "bonds": "O at 1.81, O at 1.89, O at 1.92, O at 1.93, O at 2.05, O at 2.25 Å"}, {"atom": "O44", "spin": 0.14, "from_the_added_atom_angstrom": 2.0, "bonds": "Re at 1.98, Ti at 1.99, Ti at 1.99 Å"}], "other_minima": [{"uncorrected_energy_over_this_in_hse06_ev": 0.0, "unpaired_electrons": 2}, {"uncorrected_energy_over_this_in_hse06_ev": 0.76, "unpaired_electrons": 0, "carriers": "on or beside the defect"}], "unpaired_electrons_tried_in_either_method": [0, 2, 4], "starts": {"HSE06": 3, "r²SCAN": 10}, "largest_force_ev_per_angstrom": 0.028, "relaxed_positions_of_atoms_that_moved_over_0.15_angstrom": {"O22": [2.77, 9.48, 3.02], "O29": [1.41, 6.83, 1.65], "O40": [0.34, 9.08, 3.0], "O45": [8.48, 1.73, 6.05], "Ti89": [1.26, 10.1, 4.48], "Ti107": [8.82, 10.69, 7.6], "Re108": [1.71, 8.69, 1.65]}}]}